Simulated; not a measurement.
{"formula": "V4O5F7", "space_group": "P1", "property": "effective masses", "method": {"name": "r²SCAN+U without spin–orbit coupling or phonons, as the bare bands' conductivity masses, averaged over each edge's carriers at 300 K", "program": "The DFT code and BoltzTraP2 26.3.1"}, "notes": ["A carrier's mass is the harmonic mean over directions.", "The distance to the next band is the least at one k-point, among the states within 0.1 eV of the edge.", "A density-of-states mass is that of one band with both spins which would hold as many carriers.", "The moments are held in their order, which a real crystal may have lost at 300 K. Another order, even of nearly the same energy, can halve or double a heavy mass.", "Values are capped at 50 mₑ. A heavier mass is only rough, and the interpolation's noise can make it far too light.", "These masses can depend strongly on the U, and with the same U two codes differed by a quarter in one of our tests. Real carriers in such a crystal may hop as small polarons, which are left out.", "Coordinates of k are in the reciprocal axes of the conventional cell.", "The remaining notes are on the crystal's structure and ground state.", "In our tests on five chlorides and bromides, the gap in r²SCAN with a U was up to 1.5 eV too narrow. We have tested no fluoride, whose gap may be several eV too narrow.", "r²SCAN+U can choose the wrong magnetic order, or give one to a crystal that really has none.", "A U can give moments to a compound with one d electron that really has none, as it does the metal SrVO₃, and VO₂, whose ions really pair."], "caution": "Some of these results are doubtful; see the notes after them.", "structure": {"cell": {"a": 5.159, "b": 5.334, "c": 7.263, "alpha": 91.86, "beta": 89.89, "gamma": 89.82}, "sites": [["V", "1a", 0, 0, 0], ["V", "1a", 0.0769, 0.0766, 0.498], ["V", "1a", 0.4835, 0.5096, 0.9906], ["V", "1a", 0.564, 0.5851, 0.5148], ["O", "1a", 0.2548, 0.3188, 0.0437], ["O", "1a", 0.3182, 0.2582, 0.4625], ["O", "1a", 0.4469, 0.5431, 0.764], ["O", "1a", 0.7501, 0.8244, 0.5457], ["O", "1a", 0.8165, 0.7608, 0.9689], ["F", "1a", 0.1412, 0.0232, 0.756], ["F", "1a", 0.2463, 0.7557, 0.4488], ["F", "1a", 0.3173, 0.818, 0.063], ["F", "1a", 0.622, 0.5334, 0.2497], ["F", "1a", 0.75, 0.2627, 0.953], ["F", "1a", 0.8212, 0.3281, 0.5641], ["F", "1a", 0.9265, 0.0624, 0.2562]], "relaxed_in": "r²SCAN+U (U = 1 eV on V)", "starting_structure": "a calculated one from the Materials Project"}, "values": {"electron_mass_mₑ": 3.2, "electron_masses_by_direction_mₑ": {"at 7° from [110]": 2.2, "at 9° from [1−10]": 2.5, "normal to the ab plane": 14}, "electron_density_of_states_mass_mₑ": 3.3, "effective_density_of_conduction_states_at_300_K_per_cm3": 1.5e+20, "conduction_bottom_at": "near k = (0.23, −0.24, 0.51)", "distance_to_the_next_conduction_band_of_its_spin_eV": 0.22, "distance_to_the_conduction_bottom_of_the_other_spin_eV": 0.32, "hole_mass_mₑ": 17, "hole_masses_by_direction_mₑ": {"at 4° from c": 6.7, "at 5° from [1−10]": 34, "at 2° from [110]": "over 50"}, "hole_density_of_states_mass_mₑ": 16, "effective_density_of_valence_states_at_300_K_per_cm3": 1.6e+21, "valence_top_at": "zone-boundary point k = (0, 0.5, −0.5)", "distance_to_the_next_valence_band_of_its_spin_eV": 0.22, "distance_to_the_valence_top_of_the_other_spin_eV": 0.11}, "ground_state": {"method": "r²SCAN+U", "program": "dft", "energy_above_hull_meV_per_atom": 28, "magnetic_order": "ferrimagnetic", "kind_of_order_is_decided_in_this_method": false}, "notes_on_the_results": {"notes": ["The valence band comes within 0.02 eV of its top at a point near k = (0.23, −0.24, 0.51) too.", "Holes, whose edge lies at the zone-boundary point k = (0, 0.5, −0.5): 6.65 mₑ at 4° from c, 34.1 at 5° from [1−10] and 870 at 2° from [110], with a harmonic mean of 16.6. Their band comes within 0.02 eV of that edge at a point near k = (0.23, −0.24, 0.51), where the gap counts as direct. Their density-of-states mass, that of one band with both spins which would hold as many carriers as all their valleys do, is 16.1 mₑ. At the edge's own wavevector, the next band of its spin lies 0.28 eV lower. Among the states within 0.1 eV of the edge, that vertical distance falls to about 0.22 eV. The other spin's edge lies about 0.11 eV lower.", "The gap of these bands, 1.41 eV, is well under HSE06's, 2.84, but HSE06 can overstate the gaps of such compounds, so either may be the nearer.", "The remaining notes are on the crystal's structure and ground state.", "Another structure of this formula, one from the Materials Project in space group P1 too but with its atoms arranged differently, lies 23 meV per atom below the crystal.", "The magnetic order is undecided, since the lowest states are too close to rank with confidence.", "The gap depends on the order: in r²SCAN+U and on the same k-points, another state, with opposed spins and no net moment, has a gap that is 0.07 eV wider."], "on_the_method": {"known_error": "We have no test on magnets or on bands as narrow as its electrons' and holes', whose masses depend strongly on the functional and the U, and whose real carriers often hop as small polarons."}}, "run_times": {"this_property": ["r²SCAN+U single point with band energies, 6 runs (16 atoms, 192 k-points, spin-polarised): from 21 s (bands at 1 k-point) to 92 s (bands at 320 k-points) on 16 vCPUs, summing to 5.8 min.", "BoltzTraP2, band interpolation and Boltzmann transport (16 atoms, 7 bands, 592 irreducible k-points): 8 s on 4 vCPUs (AMD EPYC).", "Together these used 94 vCPU-minutes."]}}